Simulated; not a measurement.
{"formula": "AgInS2", "space_group": "Pna2_1", "property": "point defect", "of": {"defect": "In vacancy"}, "method": {"name": "HSE06 supercell at one k-point, with the atoms held where r²SCAN left them after a search in PBEsol, and corrected for its size", "program": "VASP 6.6.1, with our DFT code for the band gap and the permittivities, and pydefect 0.10.1 for the correction", "known_error": "This sort of defect wasn't checked systematically, but donors' levels deeper than 0.1 eV were 0.3 eV from measured ones on average, and anion vacancies' 0.5 eV."}, "notes": ["Charges from +3 to −3 were calculated, in a supercell of 48 atoms whose images lie 9.8 Å apart. There, at one mean-value k-point, away from Γ, VASP relaxed 50 defect structures with PBEsol, and then, with r²SCAN, the best at each charge that the defect held. A relaxation stops, often at its first step in the second functional, once it is predicted to gain under 4 meV more in the first or 8 meV in the second, and that gain is counted. One that runs out of steps may have up to 50 meV left. The size correction (after Kumagai and Oba) uses a static permittivity of 9.1 to 9.7 by axis.", "Only the nearest neighbours are listed, so longer bonds may be left out.", "The remaining notes are on the crystal's structure and ground state.", "r²SCAN puts Cu's and Ag's filled d levels too high, so such a compound's gap is typically 0.6 to 1.1 eV too narrow, and can close."], "caution": "Some of these results are doubtful; see the notes after them.", "structure": {"cell": {"a": 7.049, "b": 8.297, "c": 6.744}, "sites": [["Ag", "4a", 0.0883, 0.124, 0], ["In", "4a", 0.0771, 0.6258, -0.0046], ["S", "4a", 0.0719, 0.6217, 0.3637], ["S", "4a", 0.0892, 0.1285, 0.3786]], "relaxed_in": "r²SCAN", "starting_structure": "a measured one from the Crystallography Open Database"}, "values": {"host_band_gap_eV": 1.6, "stable_charges": null, "transition_levels": [{"charges": "+3/+1", "above_valence_band_eV": 0.37, "below_conduction_band_eV": 1.23}, {"charges": "+1/-1", "above_valence_band_eV": null, "below_conduction_band_eV": null}, {"charges": "-1/-3", "above_valence_band_eV": null, "below_conduction_band_eV": null}]}, "ground_state": {"method": "r²SCAN", "program": "our DFT code", "energy_above_hull_meV_per_atom": 0, "magnetic_order": "none"}, "notes_on_the_results": {"notes": ["VASP then ran HSE06 on eight of the defect's structures and on the perfect cell, with the atoms held. Those are the states that were stable in r²SCAN or might become so, and the hybrid hasn't tested any other charge. The valence-band top is the perfect cell's highest level, moved by r²SCAN's step from its k-point to the true top, and the gap of 1.6 eV is HSE06's by our DFT code.", "A hybrid can put a charge's structures and spins in another order than r²SCAN does, and tends to favour bonds between anions. So any other one that r²SCAN had relaxed was to be repeated too, if by r²SCAN's differences of energy it would come within 0.2 eV of being stable in HSE06, or within 0.8 eV where it has more such bonds than r²SCAN's choice. That added one run, at a charge of +1, but that changes none of the stable states.", "The level (+3/+1) lies 0.37 eV above the valence-band top and 1.23 eV below the conduction-band bottom. It takes more than one electron at once (negative U), and there the charge +2 lies 0.22 eV higher.", "At a charge of −3, its 4 nearest S (at first 2.48 Å away) move about 0.2 Å inwards. At a charge of −1, one S atom nearby moves 1.0 Å towards the site, and then has 1 S at 2.07 Å, while one other S atom moves 1.0 Å towards the site. At a charge of +1, one S atom nearby moves 2.0 Å towards the site, and then has 2 S at 2.07 Å. At a charge of +3, one S atom nearby moves 2.1 Å, into the empty site, and then has 2 S at 1.99 to 2.12 Å, while one other S atom moves 2.1 Å towards the site, and 4 atoms have between them formed 3 S–S bonds of 1.99 to 2.13 Å.", "At a charge of +3, +2, +1, 0 and −1 at least one starting structure didn't settle, or rearranged the whole cell, and is left out. At a charge of −1 or above, the vacancy's holes can bond the anions around it in many ways. So further starting structures brought those anions together, or moved one towards the empty site. The most promising new structures, if any, were also relaxed in r²SCAN, and count where it finds them clearly lower. A still lower one isn't ruled out.", "The study in r²SCAN has these doubts, which the hybrid hasn't tested. With the Fermi level at the conduction-band bottom, Ag on In's site and a distant vacancy of Ag together may cost less, so there this vacancy may turn into such a pair.", "Another form of this crystal is 1 meV per atom lower, so this one may be unstable to a distortion that this supercell can't hold.", "Separate calculations, on this crystal or similar ones, suggest that, at a charge of −1, −2 or −3, the vacancy may have a lower structure than this search found, in which an atom of another element has left its own site for the empty one. So the values that this is estimated to change most aren't given, and others may be off by some tenths of an eV. The other values and notes are for the structures that were found, which may persist behind a barrier that wasn't calculated."]}, "run_times": {"this_property": ["Our DFT code, r²SCAN single point (16 atoms, 36 k-points): 14 s on 4 vCPUs (AMD EPYC).", "Our DFT code, HSE06 single point (16 atoms, 54 k-points): 3.7 min on 16 vCPUs (AMD EPYC).", "Our DFT code, r²SCAN single point with band energies (16 atoms, 54 k-points, bands at 4 k-points): 22 s on 4 vCPUs (AMD EPYC).", "Our DFT code, r²SCAN DFPT Γ-point phonons, permittivity and Born charges with their ground state (16 atoms, 72 k-points, 294-point k-mesh for the density and further k-points of its own for the field's response): 3.9 min on 16 vCPUs (AMD EPYC).", "pydefect, finite-size charge corrections, 73 runs: 1 to 3 s each on 4 vCPUs, summing to 3.0 min.", "Its runs, timed or not, include those on the perfect crystal, and the semilocal search for the defect's structures."]}}